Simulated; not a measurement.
{"formula": "Sr4RhTaO8", "space_group": "Cmmm", "property": "dielectric response", "method": {"name": "r²SCAN perturbation theory, at 0 K", "program": "dft", "known_error": "In our tests against measurements, in r²SCAN, electronic permittivities under 5, in transition metals' compounds, were typically 10% off (4 crystals), and static ones under 20 were 4% off (85, mostly measured at room temperature)."}, "notes": ["The indices and the reflectance, at normal incidence, hold well below the gap and above the vibrations, and the polarisability is by Clausius and Mossotti's relation. A single permittivity is a mean over directions, and the single index and the reflectance follow from the mean electronic permittivity. The principal indices are listed lowest first, and the birefringence is their spread.", "Tensors have x along a and y in the plane of a and b, and a Born tensor is that of the atom at its site's listed position, with a row for each direction of the field. An element's sites are numbered in the structure's order.", "The listed frequencies are harmonic, at Γ and transverse, with each degenerate set given once. Stability away from Γ wasn't calculated.", "The values leave out spin–orbit coupling.", "The remaining notes are on the crystal's structure and ground state.", "In our tests on compounds of Rh, Ir, Pd, Pt or Au with oxygen or a halogen, the gap in r²SCAN was typically 30 to 50% narrower than HSE06's, which may itself be too wide."], "caution": "Some of these results are doubtful; see the notes after them.", "structure": {"cell": {"a": 5.574, "b": 12.697, "c": 5.568}, "sites": [["Sr", "4i", 0, 0.3524, 0], ["Sr", "4j", 0, 0.1453, 0.5], ["Rh", "2a", 0, 0, 0], ["Ta", "2c", 0.5, 0, 0.5], ["O", "4i", 0, 0.1642, 0], ["O", "4j", 0, 0.34, 0.5], ["O", "8o", 0.2529, 0, 0.2539]], "relaxed_in": "r²SCAN", "starting_structure": "a guess, made by putting other elements into another crystal's structure, and relaxing or resizing it with learned potentials"}, "values": {"static_permittivity": 18.1, "electronic_permittivity": 4.64, "ionic_permittivity": 13.5, "refractive_index": 2.15, "principal_refractive_indices": [2.106, 2.179, 2.179], "birefringence": 0.074, "reflectance_below_the_gap": 0.134, "electronic_polarisability_Å3_per_formula_unit": 25.8, "static_permittivity_tensor": [[20.9, 0, 0], [0, 13.2, 0], [0, 0, 20.3]], "electronic_permittivity_tensor": [[4.75, 0, 0], [0, 4.43, 0], [0, 0, 4.75]], "born_charges_e": [{"site": "Sr1", "mean": 2.53, "tensor": [[2.41, 0, 0], [0, 2.82, 0], [0, 0, 2.34]]}, {"site": "Sr2", "mean": 2.51, "tensor": [[2.4, 0, 0], [0, 2.68, 0], [0, 0, 2.46]]}, {"site": "Rh", "mean": 2.13, "tensor": [[2.05, 0, 0], [0, 2.26, 0], [0, 0, 2.06]]}, {"site": "Ta", "mean": 7.32, "tensor": [[8.16, 0, 0], [0, 5.74, 0], [0, 0, 8.05]]}, {"site": "O1", "mean": -2.16, "tensor": [[-1.62, 0, 0], [0, -3.27, 0], [0, 0, -1.6]]}, {"site": "O2", "mean": -2.57, "tensor": [[-1.97, 0, 0], [0, -3.73, 0], [0, 0, -1.99]]}, {"site": "O3", "mean": -2.52, "tensor": [[-3.16, 0, -1.63], [0, -1.25, 0], [-1.66, 0, -3.14]]}], "infrared_active_frequencies_cm-1": [90, 104, 131, 135, 136, 176, 204, 205, 230, 242, 251, 319, 341, 364, 364, 383, 475, 501, 661, 664], "permittivity_that_each_adds": [0.39, 1.01, 3.17, 0.12, 2.34, 0.64, 0.6, 0.19, 0.73, 0.52, 0.08, 0.3, 0.25, 0.31, 0.28, 0.8, 0.71, 0.05, 0.51, 0.5], "other_optical_frequencies_cm-1": [54, 83, 83, 106, 110, 141, 166, 194, 205, 223, 232, 327, 376, 384, 430, 545, 593, 801, 887], "highest_polar_longitudinal_frequency_cm-1": 783}, "ground_state": {"method": "r²SCAN", "program": "dft", "energy_above_hull_meV_per_atom": 0, "magnetic_order": "none"}, "notes_on_the_results": {"notes": ["The k-mesh may be coarse for the vibrations. It wasn't refined further, since a small error in their forces would change the static permittivity by under 4%.", "Of the 13.5 that the ions add to the mean permittivity, 3.17 comes from the vibration at 131 cm⁻¹ (kinetic energy 61% Sr, 21% O and 12% Rh) and 2.34 from that at 136 cm⁻¹ (69% Sr and 19% O). The lowest vibration that adds 0.1 or more is at 90 cm⁻¹ (84% Sr and 12% Ta), and adds 0.39. The polar vibrations' mean frequency, weighted by what each adds and taken over inverse squares, is 158 cm⁻¹.", "The lowest optical vibration's kinetic energy is 57% O and 43% Sr, and the highest one's 100% O.", "The structure's symmetry forbids piezoelectricity."]}, "run_times": {"this_property": ["r²SCAN DFPT Γ-point phonons, permittivity and Born charges with their ground state (14 atoms, 96 k-points, further k-points of its own for the field's response): 52 s on 16 vCPUs (AMD EPYC)."]}}